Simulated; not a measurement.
{"property": "XPS core-level shifts at a defect", "host": "bixbyite Sc₂O₃", "formula": "Sc2O3", "space_group": "Ia-3", "defect": "an interstitial H next to an interstitial H", "symbol": "H_i–H_i(0)", "charge": 0, "series": ["Core-level shifts of the host's atoms around an interstitial guest next to an interstitial H in bixbyite Sc₂O₃"], "method": "Every value is calculated by DFT, and not measured, in the plane-wave PAW program VASP 6.6.1. The cell has 160 sites, on a lattice from r²SCAN in our DFT code, with one mean-value k-point, a cutoff of 410 eV and the PAW files H, O and Sc_sv. The start is the lowest state of this charge in an earlier search of many sites, shapes and spins, in r²SCAN and HSE06. Its relaxation is in the meta-GGA r²SCAN, as a closed shell. That state's bonds, charges and core levels are used to choose at most three atoms, within 5.5 Å of the defect. On that structure, r²SCAN, the screened hybrid HSE06 and the GGA PBEsol give each one's binding energy as the difference of two total energies (ΔSCF), without and with a whole core hole. Its electron leaves the cell, the valence electrons relax, and the atoms and the other core electrons are held. The hole has no spin, and there is no spin–orbit coupling. Such an energy holds a constant of the PAW file, so only its shift is given, from a reference in the same supercell. Our own code aligns each cell with the perfect one by its far atoms' core levels, and takes out the potential of a charged defect's images, as Kumagai and Oba's point charges (Phys. Rev. B 89, 195205) in the crystal's calculated static permittivity. Bader charges are from critic2, with the smooth valence density summed in the whole density's basins, so they can differ from all-electron ones. The warm-ups start from neutral atoms' density, which in a charged cell draws a harmless warning from VASP's mixer (BRMIX).", "definitions": "A positive shift is to a higher binding energy. It's that between two peaks of one sample, with one Fermi level, in the limit of few defects. A defect that moves the Fermi level also moves all the peaks together, which isn't counted. A charged defect's own potential is counted, with no screening by free carriers or by a nearby defect of the other sign. The initial-state part is from the Kohn–Sham core level in the ground state, and the screening part is the rest, which is negative where the electrons screen the hole better than at the reference. The final state is the one that an SCF with a closed shell reached, and there are no satellites, widths or intensities. Few atoms lie beside a dilute defect, so a shift doesn't show that its peak could be seen. A small v is a vacancy.", "lab_check": "This method missed its lab check, whose mark was a mean miss of 25%. On 36 shifts of a host's atom with one or two known bonds changed, r²SCAN's mean miss was 0.63 eV, or 56% of the measured shifts' mean size (59% in HSE06 and 52% in PBEsol). Of the 34 that were measured at 0.3 eV or more, it gave 33 the right sign and 1 almost no shift, but it gave the smaller shift of Si–H in silicon the wrong sign. All are lines of O, C, Si, Ge or As, so no metal's line was checked, and none was measured at a lone defect in a bulk crystal. They are of the same bond at a surface, at an interface or in a film, where its strain, screening and charge differ. Our shift was too large in 13 of the 14 where our defect was charged (mostly O–H), and too small in 15 of the 22 where it was neutral. On 6 shifts between two forms of a guest, mostly in heavily doped or implanted samples, r²SCAN's mean miss was 2.55 eV (89%), with every sign right. Most of that miss is from two shifts in SiO₂ between forms of opposite charge, which it made about 2.5 times too large.", "known_error": "In our tests in r²SCAN, a cell about twice as large moved 35 shifts at 16 charged defects by a mean 0.02 eV (1.5% of their mean size) and at most 0.08, and 12 shifts at 6 neutral ones by a mean 0.04 eV (6%) and at most 0.15, at a deep defect in silicon. A cutoff of 600 eV with harder PAW files for the light elements moved 20 shifts by a mean 0.01 eV (0.7%). Like atoms' core levels in the perfect cells differ by up to 0.04 eV, and mostly by under 0.01, so a shift of under 0.1 eV means little. Searching 61 defects again, with three times the random moves, found a lower state at 7 of their 183 stable charges (4%).", "notes": ["H has no core level."], "lines": [{"line": "Sc 2p", "atom": "Sc10", "which": "the Sc whose bonds the defect changes most, or one of several such, which is on or near a site of its own, 2.2 Å from the nearest part of the defect", "neighbours_in_r²SCAN": "6 O at 2.10 to 2.18 Å and 2 H at 2.22 to 2.28 Å", "Bader_charge_in_r²SCAN_e": 2.08, "against": "the line of Sc on the same kind of site in the perfect crystal", "shift_eV": {"r²SCAN": 0.17, "HSE06": 0.18, "PBEsol": 0.14}, "shift_from_the_mean_line_of_all_its_sites_eV": {"r²SCAN": 0.24, "HSE06": 0.27, "PBEsol": 0.21}, "agreement_between_methods": "The three methods agree on the sign. They span 0.04 eV, or 24% of their mean size.", "parts_in_r²SCAN_eV": {"initial_state": 0.25, "screening": -0.08}, "alignment_and_images_included_in_r²SCAN_eV": 0.02, "reference_sites_in_r²SCAN": [{"is_this_atom's": true, "share": 0.25, "neighbours": "6 O at 2.12 Å", "Bader_charge_e": 2.08, "shift_from_the_mean_eV": 0.07}, {"share": 0.75, "neighbours": "6 O at 2.08 to 2.16 Å", "Bader_charge_e": 2.07, "shift_from_the_mean_eV": -0.02}]}, {"line": "O 1s", "atom": "O11", "which": "of the O at and around the defect, the one with the largest initial-state shift, which is on or near a site of its own, 2.2 Å from the nearest part of the defect", "neighbours_in_r²SCAN": "4 Sc at 2.07 to 2.17 Å", "Bader_charge_in_r²SCAN_e": -1.37, "against": "the line of O in the perfect crystal", "shift_eV": {"r²SCAN": -0.1, "HSE06": -0.09, "PBEsol": -0.08}, "agreement_between_methods": "The three methods agree that it's within 0.1 eV of zero. They span 0.02 eV.", "parts_in_r²SCAN_eV": {"initial_state": -0.08, "screening": -0.02}, "alignment_and_images_included_in_r²SCAN_eV": 0.02, "reference_sites_in_r²SCAN": [{"neighbours": "4 Sc at 2.08 to 2.16 Å", "Bader_charge_e": -1.38}]}], "structure_in_r²SCAN": {"shape": "One H lies between the sites, with 1 H at 0.74 Å, 4 O at 2.08 to 2.36 Å and 3 Sc at 2.18 to 2.28 Å. One H lies between the sites, with 1 H at 0.74 Å, 3 O at 1.96 to 2.23 Å and 3 Sc at 2.15 to 2.22 Å. Those two atoms are 0.74 Å apart.", "largest_force_eV_per_Å": 0.02, "triplet_above_the_closed_shell_at_this_structure_and_k_point_eV": 4.63, "nearest_and_most_shifted_atoms": {"columns": "atom, x, y and z (Å from the defect's middle), Bader charge (e), and initial-state shift (eV; O 1s and Sc 2p) from its own site in the perfect crystal, or for one of the defect's own atoms from its reference", "rows": ["H1 0.055 0.276 -0.240 -0.05 –", "H2 -0.055 -0.276 0.240 +0.00 –", "O3 0.124 -0.355 2.189 -1.37 -0.06", "O4 0.123 -2.238 0.009 -1.37 -0.01", "O5 -0.260 2.326 -0.125 -1.37 -0.04", "Sc6 1.672 -1.259 1.062 +2.07 +0.16", "O7 0.224 0.064 -2.381 -1.38 +0.00", "Sc8 1.314 1.598 -1.440 +2.06 +0.13", "Sc9 -1.192 1.220 1.408 +2.07 +0.23", "Sc10 -1.187 -1.235 -1.409 +2.08 +0.25", "O11 -2.215 0.172 -0.108 -1.37 -0.08", "O12 2.394 0.058 -0.499 -1.38 -0.07", "O13 2.445 2.743 -0.027 -1.38 +0.04", "O14 -2.568 0.048 2.575 -1.38 +0.01", "O15 -2.567 -2.524 -0.474 -1.38 +0.03", "Sc16 -3.306 -1.240 1.051 +2.07 -0.01", "Sc17 -1.186 -1.251 3.524 +2.08 -0.10", "Sc18 -3.661 0.870 -1.412 +2.07 -0.09"]}, "primitive_cell_Å": ["4.9169 4.9169 4.9169", "4.9169 -4.9169 -4.9169", "-4.9169 4.9169 -4.9169"], "supercell_matrix": [[1, 2, 1], [-2, -1, -1], [-1, 0, 1]], "nearest_image_Å": 13.9}, "run_times": ["r²SCAN relaxation in VASP, with core levels and a triplet's single point (162 atoms): 1,043 s on 16 vCPUs (Intel Xeon).", "r²SCAN relaxation of the perfect cell in VASP, with core levels (160 atoms): 527 s on 16 vCPUs (AMD EPYC).", "r²SCAN single point in VASP, and its Bader charges in critic2, 2 runs (160 to 162 atoms): 238 to 421 s each on 16 vCPUs (AMD EPYC).", "r²SCAN single points without a core hole and with each, in VASP, from a semilocal warm-up, 3 runs (160 to 162 atoms): 602 to 1,515 s each on 16 vCPUs (AMD EPYC).", "HSE06 single point without a core hole, in VASP, from a semilocal warm-up, 2 runs (160 to 162 atoms): 1,684 to 1,832 s each on 16 vCPUs (AMD EPYC, Intel Xeon).", "HSE06 single point with a core hole, in VASP, from a semilocal warm-up, 5 runs (160 to 162 atoms): 1,684 to 3,251 s each on 16 vCPUs (AMD EPYC, Intel Xeon).", "PBEsol single points without a core hole and with each, in VASP, from a semilocal warm-up, 3 runs (160 to 162 atoms): 610 to 1,525 s each on 16 vCPUs (AMD EPYC, Intel Xeon).", "PBEsol single point without a core hole, in VASP, from a semilocal warm-up (160 atoms): 157 s on 16 vCPUs (AMD EPYC)."]}